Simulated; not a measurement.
{"formula": "AgNb(PO4)2", "space_group": "C2/m", "property": "Seebeck coefficient against doping and temperature", "of": {"carriers": "holes"}, "method": {"name": "Boltzmann equation at a constant relaxation time, on r²SCAN's bands with spin–orbit coupling", "program": "The DFT code and BoltzTraP2 26.3.1", "known_error": "In our only tests with gaps over 1 eV in r²SCAN, on three oxides and TiCoSb, whose gaps reach 2.2 eV, it fell short of all 14 measured coefficients, typically by a third."}, "notes": ["BoltzTraP2 interpolated the bands from 174 k-points that symmetry leaves distinct, and misses further points near the edges by about 1 meV.", "Each mass is that of one parabolic band with as many holes and the same conductivity or Seebeck coefficient.", "The values without an axis are for grains of all orientations side by side. In so low a symmetry the axes are the conductivity's principal ones, which are found anew at each doping and temperature.", "While one sign of carrier conducts, the coefficient depends on how the relaxation time changes with energy, and not on its length. The second set of values has scattering in proportion to the density of states, which in doped crystals missed measurements by more, nearly always falling short, and sometimes had the wrong sign.", "Doping only moves the Fermi level in the static crystal's bands, which is crude at 10²¹ per cm³. Phonon drag and polarons are left out, and whether the crystal can be so doped or so heated isn't calculated.", "The remaining notes are on the crystal's structure and ground state.", "r²SCAN puts Cu's and Ag's filled d levels too high, so such a compound's gap is typically 0.8 to 1.5 eV too narrow, and can close."], "caution": "Some of these results are doubtful; see the notes after them.", "values": {"net_doping_per_cm3": [1e+18, 1e+19, 1e+20, 1e+21], "seebeck_coefficient_microvolt_per_K": {"300 K": [780, 582, 383, 185], "600 K": [808, 609, 411, 208], "900 K": [811, 615, 416, 212]}, "seebeck_coefficient_with_scattering_by_density_of_states_microvolt_per_K": {"300 K": [760, 562, 365, 182], "600 K": [833, 635, 437, 240], "900 K": [834, 645, 447, 245]}, "seebeck_coefficient_by_axis_microvolt_per_K": {"best conducting": {"300 K": [783, 585, 386, 189], "600 K": [811, 612, 413, 211], "900 K": [815, 617, 418, 214]}, "second": {"300 K": [776, 578, 379, 180], "600 K": [803, 604, 405, 202], "900 K": [808, 610, 411, 207]}, "third": {"300 K": [774, 576, 378, 180], "600 K": [807, 608, 410, 207], "900 K": [800, 615, 416, 212]}}, "conductivity_over_relaxation_time_1e18_per_ohm_m_s": {"300 K": [0.0031, 0.031, 0.3, 2.8], "600 K": [0.002, 0.02, 0.2, 1.8], "900 K": [0.0015, 0.015, 0.15, 1.4]}, "conductivity_over_relaxation_time_by_axis_1e18_per_ohm_m_s": {"best conducting": {"300 K": [0.0053, 0.052, 0.52, 4.8], "600 K": [0.0035, 0.035, 0.35, 3.3], "900 K": [0.0027, 0.027, 0.26, 2.5]}, "second": {"300 K": [0.0026, 0.026, 0.25, 2.3], "600 K": [0.0016, 0.016, 0.16, 1.5], "900 K": [0.0012, 0.012, 0.12, 1.1]}, "third": {"300 K": [0.0014, 0.014, 0.13, 1.2], "600 K": [0.00086, 0.0086, 0.085, 0.79], "900 K": [0.00065, 0.0064, 0.064, 0.6]}}, "undoped_seebeck_coefficient_microvolt_per_K": {"900 K": -852}, "undoped_seebeck_coefficient_with_scattering_by_density_of_states_microvolt_per_K": {"900 K": -998}, "undoped_seebeck_coefficient_by_axis_microvolt_per_K": {"best conducting": {"900 K": -1082}, "second": {"900 K": -688}, "third": {"900 K": 894}}, "undoped_conductivity_over_relaxation_time_1e18_per_ohm_m_s": {"900 K": 0.00016}, "undoped_conductivity_over_relaxation_time_by_axis_1e18_per_ohm_m_s": {"best conducting": {"900 K": 0.00035}, "second": {"900 K": 8e-05}, "third": {"900 K": 3.9e-05}}, "undoped_carriers_of_each_sign_per_cm3": {"900 K": 1.3e+16}, "fermi_level_below_the_valence_band_top_eV": {"300 K": [-0.19, -0.13, -0.07, 0.0], "600 K": [-0.42, -0.3, -0.18, -0.05], "900 K": [-0.65, -0.47, -0.29, -0.11]}, "conductivity_mass_in_electron_masses": {"300 K": [9.2, 9.2, 9.3, 10], "600 K": [14, 14, 14, 15], "900 K": [19, 19, 19, 20]}, "seebeck_mass_in_electron_masses": {"300 K": [9.2, 9.2, 9.1, 8.4], "600 K": [5.7, 5.7, 5.7, 5.1], "900 K": [4.0, 4.0, 3.9, 3.5]}, "highest_power_factor_over_relaxation_time_1e10_W_per_m_K2_s": {"300 K": 9.4, "600 K": 8.0, "900 K": 6.2}, "doping_at_that_power_factor_per_cm3": {"300 K": 1e+21, "600 K": 1e+21, "900 K": 1e+21}, "seebeck_coefficient_at_that_power_factor_microvolt_per_K": {"300 K": 188, "600 K": 208, "900 K": 212}, "gap_of_these_bands_eV": 1.84}, "structure": {"cell": {"a": 8.635, "b": 5.275, "c": 8.038, "beta": 98.95}, "sites": [["Ag", "2a", 0, 0, 0], ["Nb", "2c", 0, 0, 0.5], ["P", "4i", 0.3177, 0, 0.2892], ["O", "4i", 0.1997, 0, 0.4176], ["O", "4i", 0.2401, 0, 0.1112], ["O", "8j", 0.076, 0.2647, 0.6672]], "relaxed_in": "r²SCAN", "starting_structure": "a calculated one from the Alexandria database"}, "ground_state": {"method": "r²SCAN", "program": "dft", "energy_above_hull_meV_per_atom": 16, "magnetic_order": "none"}, "notes_on_the_results": {"notes": ["The holes are so heavy that they may hop rather than move in bands, which the calculation assumes.", "The bands have a gap of 1.84 eV, against a gap of 1.89 eV without spin–orbit coupling.", "Within 0.3 eV of their top, the valence bands have maxima at the zone-boundary point k = (0.5, 0.5, −0.5) (2 valleys). Here k is in the reciprocal axes of the conventional cell. Valleys with a barrier of under 15 meV between them count as one.", "The undoped values hang on the gap, and the coefficient above all on the assumption that electrons and holes have the same relaxation time. At 900 K they hold only for a perfect crystal, since a real one's defects can outnumber so few carriers. At 900 K the coefficient can be tens of μV/K off, since the sums count no state over 18 kT from the Fermi level. At 300 and 600 K the gap is too wide for the sums to give them.", "The highest power factor is sought among the dopings of 10¹⁷ to 10²¹ per cm³ that give the coefficient the carriers' own sign, and leave the Fermi level within 0.5 eV of the gap. At 600 and 900 K it is still rising at one of those limits."]}, "run_times": {"this_property": ["r²SCAN+SOC single point with band energies, 2 runs (12 atoms, 63 k-points): 14 s (bands at 72 k-points) and 20 s (bands at 138 k-points) on 16 vCPUs (AMD EPYC).", "BoltzTraP2, band interpolation and Boltzmann transport (12 atoms, 7 bands, 174 irreducible k-points): 4 s on 4 vCPUs (Intel Xeon).", "BoltzTraP2, band interpolation and search for valleys (12 atoms, 7 bands, 174 irreducible k-points): 2 s on 4 vCPUs (Intel Xeon).", "Together these used 9.5 vCPU-minutes."]}}